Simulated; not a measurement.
{"formula": "KNdW2O8", "space_group": "C2/m", "property": "effective masses", "method": {"name": "r²SCAN without spin–orbit coupling or phonons, as the bare bands' conductivity masses, averaged over each edge's carriers at 300 K", "program": "Our DFT code and BoltzTraP2 26.3.1"}, "notes": ["A carrier's mass is the harmonic mean over directions.", "The distance to the next band is the least at one k-point, among the states within 0.1 eV of the edge.", "Spin–orbit coupling on its heavy atoms can change the masses markedly.", "Real 4f levels, which are left out, can lie within the gap, and then take the place of a band edge.", "Coordinates of k are in the reciprocal axes of the conventional cell.", "The remaining notes are on the crystal's structure and ground state.", "Nd is calculated as trivalent, with its 4f electrons held in the core, so their moment and levels are left out. Its PAW file is pslibrary's, regenerated with an added f projector that was set by agreement with VASP.", "The gap in r²SCAN is usually too narrow, but the 4f levels that are left out, above all Pr's and Tb's, can really lie inside a wide gap, and make the real one narrower still.", "The ground state's values with spin–orbit coupling are our DFT code's without it, plus the changes that VASP finds in r²SCAN, since our DFT code can't add it with our PAW files that hold 4f electrons in the core."], "caution": "Some of these results are doubtful; see the notes after them.", "values": {"electron_mass_mₑ": 3.2, "electron_masses_by_direction_mₑ": {"at 2° from the normal to the bc plane": 2.4, "along b": 3.5, "at 2° from c": 4.5}, "electron_density_of_states_mass_mₑ": 4.1, "effective_density_of_conduction_states_at_300_K_per_cm3": 2.1e+20, "conduction_bottom_at": "near k = (0, 0.36, 0)", "distance_to_the_next_conduction_band_eV": 0.0, "hole_mass_mₑ": 5.6, "hole_masses_by_direction_mₑ": {"at 12° from the normal to the bc plane": 3.9, "along b": 4.5, "at 12° from c": 20}, "hole_density_of_states_mass_mₑ": 7.6, "effective_density_of_valence_states_at_300_K_per_cm3": 5.3e+20, "valence_top_at": "near k = (0, 0.6, 0)", "distance_to_the_next_valence_band_eV": 0.04}, "structure": {"cell": {"a": 10.217, "b": 10.813, "c": 7.51, "beta": 126.16}, "sites": [["K", "4i", 0.1885, 0, 0.5253], ["Nd", "4g", 0, 0.1957, 0], ["W", "4h", 0, 0.3352, 0.5], ["W", "4i", 0.2996, 0, 0.0558], ["O", "4i", 0.0768, 0, 0.896], ["O", "4i", 0.4846, 0, 0.6584], ["O", "8j", 0.0453, 0.2359, 0.3553], ["O", "8j", 0.1695, 0.373, 0.0659], ["O", "8j", 0.2185, 0.3742, 0.736]], "relaxed_in": "r²SCAN", "starting_structure": "a measured one from the Crystallography Open Database"}, "ground_state": {"method": "r²SCAN", "program": "our DFT code", "energy_above_hull_meV_per_atom": 0, "magnetic_order_without_4f_moments": "none"}, "notes_on_the_results": {"on_the_method": {"known_error": "We have no test on bands as narrow as its electrons' and holes', whose masses depend strongly on the functional, and whose real carriers often hop as small polarons."}}, "run_times": {"this_property": ["Our DFT code, r²SCAN single point with band energies, 6 runs (24 atoms, 3×3×3 k-mesh): from 8 s (bands at 43 k-points) to 29 s (bands at 320 k-points) on 16 vCPUs (AMD EPYC), summing to 2.0 min.", "Our DFT code, r²SCAN single point with band energies (24 atoms, 3×3×3 k-mesh, bands at 2 k-points): 14 s on 4 vCPUs (AMD EPYC).", "BoltzTraP2, band interpolation and Boltzmann transport (24 atoms, 11 bands, 597 irreducible k-points): 33 s on 4 vCPUs (AMD EPYC).", "Together these used 35 vCPU-minutes."]}}